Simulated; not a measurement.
{"formula": "ZnNbF6", "space_group": "P-1", "property": "relaxed structure and formation energy", "method": {"name": "r²SCAN", "program": "dft", "known_error": "On oxides and halides in our tests, it missed measured formation enthalpies by 0.07 eV per atom and volumes by 1% on average. Its competing phases and elements may have used any of our builds. Put on one zero, their energies agreed within 0.13 meV per atom in nine of ten, but about one magnetic run in fifty ended in another state."}, "notes": ["A learned potential took the relaxation's first steps, and DFT finished it. No distortion of lower symmetry was looked for, except any that an order of spins or orbitals brings, so the crystal may be unstable against one.", "The hull is built from a list of measured and predicted phases of these elements, in the same method. Most of those were relaxed by a learned potential and then loosely by DFT, which in a few left the potential's cell as it was.", "In our tests the cohesive energies of 22 transition metals missed by 0.4 eV per atom on average, and a compound carries its elements' errors in proportion.", "A label such as F1 counts that element's sites, in the structure's order.", "The formation energy is relative to hcp Zn, bcc Nb and F₂ molecules.", "Our list of phases has no other structure of this formula, so none was compared.", "r²SCAN can choose the wrong magnetic order, or give one to a crystal that really has none."], "caution": "Some of these results are doubtful; see the notes after them.", "structure": {"cell": {"a": 5.103, "b": 5.169, "c": 5.459, "alpha": 63.91, "beta": 64.58, "gamma": 61.88}, "sites": [["Zn", "1a", 0, 0, 0], ["Nb", "1h", 0.5, 0.5, 0.5], ["F", "2i", 0.1434, 0.3682, 0.7448], ["F", "2i", 0.2515, 0.8767, 0.2556], ["F", "2i", 0.363, 0.7434, 0.7594]], "relaxed_in": "r²SCAN", "before_relaxation": {"source": "a calculated one from the Alexandria database", "space_group": "R-3", "cell": {"a": 5.314, "c": 14.384}, "sites": [["Zn", "3a", 0, 0, 0], ["Nb", "3b", 0, 0, 0.5], ["F", "18f", 0.0055, 0.3914, 0.2497]]}}, "values": {"formation_energy_eV_per_atom": -2.997, "energy_above_hull_meV_per_atom": 20, "cohesive_energy_eV_per_atom": 4.64, "band_gap_eV": 0.63, "gap_is_direct": false, "least_direct_gap_eV": 0.67, "density_g_per_cm3": 4.13, "volume_Å3_per_atom": 13.69, "magnetic_order": "ferromagnetic", "kind_of_order_is_decided_in_this_method": false, "net_moment_μB_per_formula_unit": 1.0, "dimensions_of_bonding": 3, "is_polar": false, "nearest_neighbours_Å": {"Nb–F": 1.96, "Zn–F": 2.0}, "neighbours": {"Zn": "6 F (2 at 2.00, 2 at 2.01 and 2 at 2.05 Å) [ZnF₆ octahedron]", "Nb": "6 F (2 at 1.96, 2 at 1.99 and 2 at 2.00 Å) [NbF₆ octahedron, angles 86 to 94°]", "F1": "1 Nb at 1.96 Å and 1 Zn at 2.05 Å (Nb–F–Zn 146°)", "F2": "1 Zn at 2.00 Å and 1 Nb at 2.00 Å (Zn–F–Nb 141°)", "F3": "1 Nb at 1.99 Å and 1 Zn at 2.01 Å (Nb–F–Zn 146°)"}, "shortest_distances_of_other_pairs_Å": {"Zn–Nb": 3.77}, "lowest_mixture_of_other_formulas": [{"formula": "ZnNb2F12", "space_group": "P-1", "share_of_atoms": 0.562, "formation_energy_eV_per_atom": -3.214, "structure_is_by_analogy": true}, {"formula": "ZnF2", "space_group": "P4_2/mnm", "share_of_atoms": 0.263, "formation_energy_eV_per_atom": -2.591, "structure_is_from": "the Materials Project"}, {"formula": "Nb2F5", "space_group": "Im-3m", "share_of_atoms": 0.175, "formation_energy_eV_per_atom": -3.022, "structure_is_from": "the Materials Project"}], "energy_above_that_mixture_meV_per_atom": 20}, "notes_on_the_results": {"notes": ["Another state ties with parallel spins, which are shown by convention.", "The crystal's relaxation began in space group R-3 with 8 atoms in the primitive cell, and didn't keep that symmetry.", "Through its 6 F, Zn shares corners with 6 Nb. Through its 6 F, Nb shares corners with 6 Zn.", "The magnetic order is undecided, since the lowest states are too close to rank with confidence.", "The starting structure's symmetry leaves electrons in a partly filled degenerate level, so strains that split it were tried too, and led to this state.", "The band gap is indirect, from Γ to the zone-boundary point k = (0.5, 0.5, 0). Both edges of the gap belong to the majority spin. The least direct gap within one spin lies at the zone-boundary point k = (0.5, 0.5, 0). Here k is in the reciprocal axes of the conventional cell.", "Without a U, the gap in r²SCAN of a compound with moments on an open d shell can be several times too narrow."]}, "run_times": {"relaxation_and_ground_state": ["The learned potential PET-MAD, first guess at the structure, which DFT may not use (8 atoms): 11 s on 4 vCPUs (AMD EPYC).", "r²SCAN single point, 5 runs (8 atoms, spin-polarised): from 10 s (196 k-points, light settings) to 20 s (392 k-points, light settings) on 4 vCPUs (AMD EPYC), summing to 75 s.", "r²SCAN single point, 3 runs (spin-polarised): from 8 s (8 atoms, 8×8×8 k-mesh, light settings) to 18 s (8 atoms, 10×10×10 k-mesh) on 16 vCPUs (AMD EPYC), summing to 36 s.", "r²SCAN relaxation (8 atoms, 432 k-points, spin-polarised, 7 steps): 44 s on 16 vCPUs (AMD EPYC).", "r²SCAN single point (8 atoms, 320 k-points, light settings): 7 s on 4 vCPUs (AMD EPYC).", "r²SCAN single point, 9 runs (spin-polarised): from 7 s (8 atoms, 196 k-points, light settings) to 27 s (32 atoms, 128 k-points, light settings) on 16 vCPUs (AMD EPYC), summing to 2.3 min.", "r²SCAN relaxation, 2 runs (spin-polarised): 37 s (8 atoms, 210 k-points, 15 steps) and 40 s (16 atoms, 108 k-points, 14 steps) on 16 vCPUs (AMD EPYC).", "r²SCAN single point with band energies, 3 runs (8 atoms, 392 k-points, spin-polarised): from 10 s (bands at 15 k-points) to 18 s (bands at 585 k-points) on 16 vCPUs (AMD EPYC), summing to 42 s.", "Together these used 96 vCPU-minutes."]}}